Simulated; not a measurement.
{"formula": "Zr2SeS3", "space_group": "C2/m", "property": "point defect", "of": {"defect": "Se vacancy"}, "method": {"name": "DD-RSH-CAM supercell at one k-point, with the atoms held where r²SCAN+rVV10 left them after a search in PBEsol, and corrected for its size", "program": "VASP 6.6.1, with our DFT code for the band gap and the permittivities, and pydefect 0.10.1 for the correction", "known_error": "Seven anion vacancies' levels were 0.2 eV from measured ones on average."}, "notes": ["Charges from +2 to 0 were calculated, in a supercell of 48 atoms whose images lie 9.8 Å apart. There, at one mean-value k-point, away from Γ, VASP relaxed five defect structures with PBEsol, and then, with r²SCAN+rVV10, the best at each charge that the defect held. A relaxation stops, often at its first step in the second functional, once it is predicted to gain under 4 meV more in the first or 8 meV in the second, and that gain is counted. One that runs out of steps may have up to 50 meV left. The size correction (after Kumagai and Oba) uses a static permittivity of 5 to 46 by axis.", "A shallow level's depth isn't the hybrid's own, since the model takes its mass and permittivity from the study in r²SCAN."], "caution": "Some of these results are doubtful; see the notes after them.", "values": {"host_band_gap_eV": 1.5, "stable_charges": [2, 1, 0], "further_charges_may_be_stable": true, "transition_levels": [{"charges": "+2/+1", "above_valence_band_eV": 1.45, "below_conduction_band_eV": 0.05, "kind": "shallow donor"}, {"charges": "+1/0", "above_valence_band_eV": 1.49, "below_conduction_band_eV": 0.01, "kind": "shallow donor"}]}, "structure": {"cell": {"a": 16.075, "b": 3.707, "c": 12.832, "beta": 130.54}, "sites": [["Zr", "4i", 0.2457, 0, 0.1206], ["Zr", "4i", 0.2528, 0, 0.626], ["Se", "4i", 0.1209, 0, 0.6865], ["S", "4i", 0.1314, 0, 0.1949], ["S", "4i", 0.3677, 0, 0.0549], ["S", "4i", 0.3662, 0, 0.5518]], "relaxed_in": "r²SCAN+rVV10", "starting_structure": "a calculated one from the Alexandria database"}, "ground_state": {"method": "r²SCAN+rVV10", "program": "our DFT code", "energy_above_hull_meV_per_atom": 10, "magnetic_order": "none"}, "notes_on_the_results": {"notes": ["VASP then ran DD-RSH-CAM on two of the defect's structures and on the perfect cell, with the atoms held. Those are the states that were stable in r²SCAN or might become so, and the hybrid hasn't tested any other charge. The valence-band top is the perfect cell's highest level, moved by r²SCAN's step from its k-point to the true top, and the gap of 1.5 eV is DD-RSH-CAM's by our DFT code. DD-RSH-CAM's share of exact exchange falls from 100% at short range to 12% at long range, which is the inverse of the crystal's electronic permittivity, and is half way between at 0.4 Å. Where a band edge is made of d levels whose shell isn't full, DD-RSH-CAM's gap can be far too wide: by 1 to 3 eV in the monoxides from MnO to NiO (Liu et al., 2020, J. Phys.: Condens. Matter 32, 015502). In our tests it is 0.7 eV too wide in TiO₂, whose shell is empty, and in LiCoO₂, whose cobalt has no moment, it is 6.5 eV where HSE06 gives 4.2.", "As the Fermi level rises through the gap, the defect's charge goes from +2 to +1, then 0. (+2/+1) is shallow: no deeper state of its electron was found, and a hydrogen-like model with a calculated band mass of 0.51 free-electron masses binds it by roughly 0.054 eV. (+1/0) is shallow: no deeper state of its electron was found, and a hydrogen-like model with a calculated band mass of 0.51 free-electron masses binds it by roughly 0.014 eV. No negative state was found to be stable in the gap.", "Counting from the valence-band top, the study from r²SCAN+rVV10's energies, in HSE06's gap of 1.3 eV, has (+2/+1) shallow, about 0.054 eV from the conduction-band bottom by a hydrogen-like model; (+1/0) shallow, about 0.014 eV from the conduction-band bottom by a hydrogen-like model.", "At a charge of +2, its 3 nearest Zr (at first 2.69 Å away) move about 0.35 Å outwards.", "In DD-RSH-CAM some of the charge is in a band at a charge of +1, so that state is left out.", "No run was made at a negative charge, since the search stops where PBEsol shows no level of the defect's own for more electrons, so such a state isn't ruled out.", "These further numbers aren't settled. A state at a charge of +1 isn't counted, since some of the charge is in a band. If it is counted, then by DD-RSH-CAM's own states, at +2 and +1, (+2/+1) lies 0.05 eV below the conduction-band bottom. The energy of so spread an electron depends on the cell. At its one k-point, the perfect crystal's lowest empty level lies 0.28 eV above the conduction-band bottom, and the electron gains up to 0.21 eV by exchange with itself.", "The remaining notes are on the crystal's structure and ground state.", "At its size, the gap in r²SCAN+rVV10 is typically 20 to 40% too narrow, by our tests, and can be under half the real one."]}, "run_times": {"this_property": ["Our DFT code, r²SCAN DFPT permittivity and Born charges with their ground state (12 atoms, 80 k-points, 320-point k-mesh for the density and further k-points of its own for the field's response): 96 s on 16 vCPUs (AMD EPYC).", "Our DFT code, RPA@r²SCAN dielectric matrix at one q-point with its ground state (12 atoms, 3 k-points, 1,212 empty bands, 150 eV screening cutoff): 21 s on 16 vCPUs (AMD EPYC).", "Our DFT code, DD-RSH-CAM single point (12 atoms, 60 k-points): 1.8 min on 16 vCPUs (AMD EPYC).", "Our DFT code, DD-RSH-CAM's screened stand-in single point with band energies (12 atoms, 60 k-points, bands at 4 k-points): 3.5 min on 16 vCPUs (AMD EPYC).", "Our DFT code, r²SCAN single point, 2 runs (12 atoms): 14 s (36 k-points) and 24 s (135 k-points) on 4 vCPUs (AMD EPYC).", "Our DFT code, r²SCAN single point with band energies, 2 runs (12 atoms, 80 k-points): 9 s (bands at 69 k-points) and 15 s (bands at 157 k-points) on 16 vCPUs (AMD EPYC).", "Our DFT code, HSE06 single point with band energies (12 atoms, 60 k-points, bands at 4 k-points): 2.8 min on 16 vCPUs (AMD EPYC).", "Our DFT code, r²SCAN single point with band energies (12 atoms, 81 k-points, bands at 4 k-points): 12 s on 4 vCPUs (AMD EPYC).", "Our DFT code, r²SCAN DFPT Γ-point phonons, permittivity and Born charges with their ground state (12 atoms, 80 k-points, 320-point k-mesh for the density and further k-points of its own for the field's response): 2.5 min on 16 vCPUs (AMD EPYC).", "pydefect, finite-size charge corrections, 6 runs: 2 to 4 s each on 4 vCPUs (AMD EPYC), summing to 17 s.", "Its runs, timed or not, include those on the perfect crystal, and the semilocal search for the defect's structures."]}}